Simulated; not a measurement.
{"formula": "CaZnZr2N4", "space_group": "Cmcm", "property": "refractive index and optical absorption", "method": {"name": "r²SCAN by independent particles, moved to HSE06's gap, without excitons, local fields, phonons or spin–orbit coupling", "program": "dft", "known_error": "In our tests on 54 crystals with direct gaps over 1.2 eV, it missed the refractive index measured below the gap by 3% on average, while Abbe numbers were about a quarter too high, and absorption near the edge was often only half the measured."}, "notes": ["The onsets share the error of HSE06's gap. In our tests on 150 semiconductors to which it gave 1 to 4 eV, HSE06 missed the measured gap by 0.3 eV on average, and was up to about 1 eV too narrow in ionic ones.", "Coordinates of k are in the reciprocal axes of the conventional cell."], "caution": "Some of these results are doubtful; see the notes after them.", "structure": {"cell": {"a": 3.292, "b": 10.957, "c": 11.327}, "sites": [["Ca", "4c", 0, 0.101, 0.25], ["Zn", "4c", 0, 0.8385, 0.25], ["Zr", "8f", 0, 0.3667, 0.0506], ["N", "4a", 0, 0, 0], ["N", "4c", 0, 0.4403, 0.25], ["N", "8f", 0, 0.2608, 0.6059]], "relaxed_in": "r²SCAN", "starting_structure": "a calculated one from the Alexandria database"}, "values": {"refractive_index_at_long_wavelengths": 2.78, "electronic_permittivity": 7.72, "refractive_index_at_589_nm": 3.16, "refractive_index_at_589_nm_by_polarisation": {"along a": 3.32, "along b": 3.26, "along c": 2.89}, "birefringence_at_long_wavelengths": 0.145, "birefringence_at_589_nm": 0.428, "abbe_number": null, "onset_of_direct_absorption_at_1_per_μm_eV": 1.94, "onset_above_band_gap_eV": 0.5, "onset_of_direct_absorption_at_10_per_μm_eV": 2.64, "direct_absorption_at_589_nm_per_μm": 5.2, "efficiency_of_an_ideal_solar_cell_0.5_μm_thick_by_direct_absorption_percent": 18.3}, "ground_state": {"method": "r²SCAN", "program": "dft", "energy_above_hull_meV_per_atom": 47, "magnetic_order": "none"}, "notes_on_the_results": {"notes": ["Every transition is moved up by 0.62 eV, which makes the least direct gap 1.68 eV, as in HSE06. The band gap in HSE06 is 1.44 eV, and without phonons nothing is absorbed between the two.", "The transition across r²SCAN's least direct gap, at a point near k = (0, 1, 0.17), is weak: its Kane energy 2|p|²/m is 0.01 eV, as a mean over polarisations (0.00 along a, 0.04 along b and 0.00 along c). The first transition at that point whose mean Kane energy is 1 eV or more lies 1.17 eV higher.", "Some polarisation reaches 1 per μm at 1.88 eV, and at 2.18 eV all of them do, a spread of 0.30 eV. By axis, it is first reached at 1.97 eV along a, 1.88 eV along b and 2.18 eV along c.", "Up to 9 eV, the mean ε₂, smoothed by 0.1 eV, has peaks of 3.4 at 2.9 eV, 12 at 4.6 eV and 9.0 at 7.5 eV.", "Light of 589 nm lies above the direct gap, so the index there is the real part of a complex one, which we haven't tested and which can change fast with the wavelength. The mean index rises by 0.0388 from 656 to 486 nm, for an Abbe number of 55.5, which doesn't count, since the crystal absorbs at or near those wavelengths.", "Sunlight (AM1.5G) offers 31.3 mA/cm² above the band gap of 1.44 eV, of which a film 500 nm thick on a mirror, with no reflection at its front, absorbs 17.7 by direct transitions. With only the radiative loss of a perfect absorber with that gap, a film's efficiency would be 18.3%.", "The remaining notes are on the crystal's structure and ground state.", "At its size, the gap in r²SCAN is typically 20 to 40% too narrow, by our tests, and can be under half the real one."]}, "run_times": {"this_property": ["HSE06 single point with band energies (16 atoms, 96 k-points, bands at 1 k-point): 27 s on 16 vCPUs (AMD EPYC).", "r²SCAN single point with independent-particle optics (16 atoms, 192 k-points, 142 bands, k·p interpolation between the k-points): 2.0 min on 4 vCPUs (AMD EPYC).", "r²SCAN single point with independent-particle optics (16 atoms, 192 k-points, 1 k-point for the optics, 51 empty bands): 35 s on 4 vCPUs (AMD EPYC).", "Together these used 18 vCPU-minutes."]}}